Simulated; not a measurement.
{"formula": "Li2Si2O5", "space_group": "Ccc2", "property": "refractive index and optical absorption", "method": {"name": "r²SCAN by independent particles, moved to HSE06's gap, without excitons, local fields, phonons or spin–orbit coupling", "program": "dft", "known_error": "In our tests on 54 crystals with direct gaps over 1.2 eV, it missed the refractive index measured below the gap by 3% on average, while Abbe numbers were about a quarter too high, and absorption near the edge was often only half the measured."}, "notes": ["The onsets share the error of HSE06's gap. In our tests on 19 crystals other than halides to which it gave over 6 eV, HSE06 missed the measured gap, mostly an edge of absorption, by 0.65 eV on average, and was usually too narrow.", "The remaining notes are on the crystal's structure and ground state.", "The gap in r²SCAN is typically 20 to 30% too narrow, by our tests."], "values": {"refractive_index_at_long_wavelengths": 1.53, "electronic_permittivity": 2.35, "refractive_index_at_589_nm": 1.54, "birefringence_at_long_wavelengths": 0.001, "birefringence_at_589_nm": 0.001, "abbe_number": 82, "onset_of_direct_absorption_at_1_per_μm_eV": 7.49, "onset_above_band_gap_eV": 0.36, "onset_of_direct_absorption_at_10_per_μm_eV": 8.98, "direct_absorption_at_589_nm_per_μm": 0, "efficiency_of_an_ideal_solar_cell_0.5_μm_thick_by_direct_absorption_percent": 0.0}, "measured": ["Measured: refractive index 1.558 (low-temperature form, at 589 nm, greatest principal value).", "Measured: refractive index 1.55 (orthorhombic, at 589 nm, middle principal value).", "Measured: refractive index 1.547 (low-temperature form, at 589 nm, least principal value)."], "structure": {"cell": {"a": 5.805, "b": 14.633, "c": 4.779}, "sites": [["Li", "8d", 0.1518, 0.0572, 0], ["Si", "8d", 0.1557, 0.3521, 0.5021], ["O", "4c", 0.25, 0.25, 0.5604], ["O", "8d", 0.0942, 0.3626, 0.1664], ["O", "8d", 0.169, 0.0713, 0.5972]], "relaxed_in": "r²SCAN", "starting_structure": "a measured one from the Crystallography Open Database"}, "ground_state": {"method": "r²SCAN", "program": "dft", "energy_above_hull_meV_per_atom": 0, "magnetic_order": "none"}, "notes_on_the_results": {"notes": ["Every transition is moved up by 1.19 eV, which makes the least direct gap 7.24 eV, as in HSE06. The band gap in HSE06 is 7.13 eV, and without phonons nothing is absorbed between the two.", "The transition across r²SCAN's least direct gap, at Γ, is weak: its Kane energy 2|p|²/m is 0.29 eV, as a mean over polarisations (0.00 along a, 0.87 along b and 0.00 along c). The first transition at that point whose mean Kane energy is 1 eV or more lies 0.26 eV higher.", "Some polarisation reaches 1 per μm at 7.39 eV, and at 7.52 eV all of them do, a spread of 0.13 eV. By axis, it is first reached at 7.47 eV along a, 7.39 eV along b and 7.52 eV along c.", "Up to 14 eV, the mean ε₂, smoothed, has a peak of 2.6 at 11.6 eV."]}, "run_times": {"this_property": ["HSE06 single point with band energies (18 atoms, 32 k-points, bands at 3 k-points): 22 s on 16 vCPUs (AMD EPYC).", "r²SCAN single point with independent-particle optics, 2 runs (18 atoms, 80 k-points): 19 s (1 k-point for the optics, 34 empty bands) and 4.0 min (51 empty bands) on 4 vCPUs (AMD EPYC).", "Together these used 23 vCPU-minutes."]}}